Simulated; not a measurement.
{"material": "amorphous Ta₆₆N₃₄", "family": "amorphous metals", "design": {"base": "Ta", "second": "N", "second_percent": 34, "third": null, "third_percent": 0, "fourth": null, "fourth_percent": 0}, "nominal_atomic_percent": {"N": 34.0, "Ta": 66.0}, "method": "One cell of this glass, which learned potentials quenched from the melt and DFT then relaxed. One cell's values scatter about the glass's. Where there is nitrogen, springs keep its atoms from pairing while a cell is hot, so a real melt might lose that nitrogen as gas. So fast a quench leaves more disorder than a real glass has, and the composition may really crystallise or unmix. VASP then calculated the cells in r²SCAN at one k-point, without spin. A cell counts as relaxed if no force is over 0.15 eV/Å. For the moduli, our DFT code relaxed the atoms of this cell further, to a tolerance of 0.01 eV/Å, in r²SCAN at one k-point, at VASP's volume and with spin treated as in VASP. No atom moved by more than 0.02 Å. Our DFT code then relaxed the atoms again under each of six strains, at ±1%. A cell gives no moduli if an atom then moves by over 0.15 Å. One k-point is coarse for a metal, so a finer mesh could move the moduli either way. The moduli are Voigt's averages, an upper bound. Neighbours are counted within the mean of their solid-angle shells (but within 0.4 Å of the sum of their covalent radii for a pair with N), and their means are over the atoms. The mean bond length averages each kind of bond's median. The formation energy is from the elements' crystals and molecules, whose runs had their own cutoff and k-meshes, with no correction.", "check_against_measurements": {"summary": "Against measurements on amorphous metals, this method's mean error, and its root-mean-square error in a change, were: density 3% high and 9% (31 cases); Young's modulus 9% low and 17% (58 cases, and 2 with no value). Over amorphous materials of all sorts, they were 1% high and 2% for 50 bond lengths, and 1% high and 13% for 53 coordination numbers. No formation energy or thermal conductivity was compared. Magnetisations were compared almost only for alloys rich in Fe, Co and Ni. The spins start parallel, so a dilute alloy can keep a moment here and really be no ferromagnet, as Co₄₅Y₅₅ did, with 0.12 T. Moduli for which DFT relaxed the atoms under strain, as here, weren't compared with measurements. In those that were, a learned potential proposed how the atoms shift, which relaxes them less fully, and so gives stiffer values. So this record's method is probably further below measured moduli, on average, than that comparison shows.", "properties": {"density": {"bar": "missed, with an error in a change of 9%, against a bar of 5.5% and 80% for predicting no change", "least_change_taken_as_resolved": "10%"}, "Young's modulus": {"bar": "unchecked", "least_change_taken_as_resolved": "22%"}}}, "atoms_in_the_cell": {"N": 34, "Ta": 66}, "density_g_per_cm3": 14.696, "youngs_modulus_gpa": 221.172, "mean_coordination": 10.2, "mean_bond_length_angstrom": 2.724, "formation_energy_ev_per_atom": -0.651, "bulk_modulus_gpa": 227.641, "shear_modulus_gpa": 82.646, "failures": [], "structure_from_the_learned_potential": {"cubic_cell_side_angstrom": 11.174, "positions_angstrom": {"N": [[4.815, 2.449, 0.654], [0.038, 6.094, 9.707], [5.676, 7.886, 7.172], [3.983, 7.012, 9.655], [4.365, 7.361, 4.137], [0.138, 3.96, 6.151], [0.66, 1.994, 3.98], [4.535, 1.417, 4.778], [6.595, 0.148, 9.57], [8.649, 10.87, 7.855], [5.563, 10.962, 1.414], [7.286, 0.215, 4.273], [2.009, 5.576, 1.225], [3.739, 3.633, 2.874], [2.022, 1.576, 0.279], [0.039, 9.549, 7.842], [10.348, 0.942, 10.436], [9.072, 7.571, 5.305], [8.478, 5.133, 6.875], [1.896, 8.334, 9.075], [2.546, 9.823, 1.275], [11.088, 3.938, 2.275], [5.021, 8.255, 0.564], [10.666, 7.473, 2.322], [2.732, 3.091, 5.465], [2.705, 1.075, 7.703], [0.742, 6.749, 5.101], [2.025, 0.282, 5.054], [3.707, 2.784, 9.336], [7.684, 2.607, 6.657], [9.302, 4.727, 10.899], [9.75, 10.113, 5.227], [0.128, 2.467, 8.268], [6.121, 5.231, 5.457]], "Ta": [[3.828, 2.784, 7.217], [5.837, 9.911, 10.815], [10.212, 5.832, 5.85], [3.783, 8.45, 7.909], [4.429, 6.217, 6.121], [7.47, 1.614, 8.497], [7.792, 1.915, 3.242], [1.919, 6.537, 10.355], [8.905, 0.78, 5.917], [0.296, 4.51, 0.283], [9.313, 5.809, 8.8], [9.557, 1.155, 1.149], [1.956, 10.276, 3.241], [8.857, 6.566, 3.28], [1.454, 7.985, 1.569], [0.698, 4.562, 8.304], [7.766, 4.059, 4.926], [1.858, 10.465, 8.479], [0.496, 5.759, 3.083], [5.436, 3.522, 10.029], [0.645, 10.262, 5.943], [4.813, 3.664, 4.685], [10.534, 0.512, 8.405], [9.403, 8.869, 7.087], [7.908, 9.277, 4.464], [9.589, 3.252, 7.198], [6.177, 1.35, 5.966], [10.412, 3.39, 4.199], [1.814, 2.089, 9.518], [6.749, 9.8, 7.786], [7.351, 6.911, 6.362], [4.578, 0.604, 8.938], [6.666, 1.536, 0.376], [9.931, 6.666, 0.46], [10.749, 8.418, 4.264], [7.28, 5.328, 11.114], [0.985, 1.893, 6.126], [4.274, 8.624, 2.44], [2.424, 7.904, 4.809], [4.546, 6.247, 0.442], [6.116, 6.287, 3.489], [3.09, 3.553, 0.927], [3.652, 10.97, 6.195], [8.23, 8.067, 9.74], [5.267, 0.001, 3.532], [7.526, 10.564, 2.055], [9.929, 9.294, 1.531], [3.369, 5.726, 3.047], [5.946, 6.727, 8.97], [1.057, 7.534, 7.266], [11.048, 8.614, 9.74], [1.972, 4.978, 5.667], [6.53, 4.292, 7.484], [7.084, 7.838, 1.152], [10.517, 0.227, 3.608], [0.81, 2.117, 1.87], [8.609, 10.694, 10.183], [3.468, 5.104, 8.681], [8.962, 4.027, 1.797], [9.472, 2.81, 10.036], [3.238, 8.966, 10.691], [5.782, 3.809, 2.002], [0.705, 10.887, 0.118], [3.624, 0.525, 1.135], [5.268, 8.865, 5.295], [2.825, 1.792, 3.752]]}}, "structure_relaxed_by_dft": {"cubic_cell_side_angstrom": 11.195, "positions_angstrom": {"N": [[4.848, 2.286, 0.583], [11.092, 5.953, 9.811], [5.7, 7.945, 7.093], [3.929, 7.08, 9.544], [4.322, 7.389, 4.037], [0.084, 4.024, 6.224], [0.736, 2.012, 3.882], [4.667, 1.517, 4.696], [6.645, 0.085, 9.639], [8.718, 10.857, 7.806], [5.578, 10.618, 1.546], [7.304, 0.597, 4.699], [2.446, 5.26, 0.717], [3.832, 3.642, 2.869], [2.024, 1.482, 0.298], [0.075, 9.636, 7.82], [10.406, 0.824, 10.497], [9.023, 7.806, 5.313], [8.433, 5.145, 6.786], [1.868, 8.393, 9.042], [2.655, 9.748, 1.285], [11.013, 4.021, 2.386], [4.977, 8.088, 0.433], [10.684, 7.512, 2.326], [2.812, 3.088, 5.539], [2.924, 1.039, 8.127], [0.723, 6.816, 5.188], [2.163, 0.349, 5.021], [3.36, 3.309, 9.53], [7.681, 2.444, 7.055], [9.457, 4.48, 0.098], [9.866, 10.279, 5.255], [0.02, 2.539, 8.474], [6.105, 5.348, 5.464]], "Ta": [[3.775, 2.762, 7.418], [6.041, 9.673, 10.877], [10.196, 5.837, 5.751], [3.859, 8.551, 7.883], [4.377, 6.338, 6.019], [7.304, 1.958, 8.995], [7.849, 1.916, 3.213], [1.843, 6.595, 10.251], [9.01, 0.959, 5.946], [0.444, 4.552, 0.448], [9.406, 6.141, 8.503], [9.475, 0.862, 1.187], [2.093, 10.273, 3.275], [8.742, 7.088, 3.256], [1.436, 7.976, 1.58], [0.622, 4.64, 8.335], [7.791, 4.333, 4.765], [1.905, 10.479, 8.495], [0.331, 5.828, 3.233], [5.246, 3.541, 10.068], [0.747, 10.377, 5.923], [4.81, 3.749, 4.721], [10.569, 0.493, 8.381], [9.445, 8.911, 7.157], [7.896, 9.697, 4.703], [9.549, 3.31, 7.32], [6.099, 1.481, 6.163], [10.332, 3.273, 4.263], [1.716, 2.146, 9.593], [6.791, 9.85, 7.748], [7.359, 6.989, 6.268], [4.665, 0.128, 9.061], [6.612, 1.284, 0.652], [9.931, 6.625, 0.342], [10.75, 8.534, 4.322], [7.595, 4.908, 10.543], [0.905, 1.982, 5.917], [4.388, 8.667, 2.327], [2.394, 7.889, 4.709], [4.325, 6.113, 0.25], [6.058, 6.335, 3.454], [3.105, 3.302, 0.99], [3.725, 11.122, 6.246], [8.166, 8.029, 9.869], [5.501, 0.049, 3.565], [7.514, 9.826, 2.0], [10.145, 9.311, 1.49], [3.266, 5.691, 2.988], [5.912, 6.655, 8.882], [1.02, 7.648, 7.222], [11.065, 8.679, 9.764], [1.984, 4.95, 5.721], [6.448, 4.334, 7.41], [6.915, 7.155, 0.998], [10.622, 0.219, 3.564], [0.701, 2.132, 1.851], [8.624, 10.747, 10.045], [3.371, 5.308, 8.435], [8.785, 4.415, 2.053], [9.799, 2.768, 10.19], [3.254, 8.957, 10.644], [5.86, 3.897, 1.894], [0.769, 10.872, 0.123], [3.7, 0.412, 1.107], [5.233, 8.997, 5.194], [2.913, 1.812, 3.723]]}}, "run_times": ["tight r²SCAN relaxation in our DFT code, 6 runs (100 atoms): 71 to 124 s each on 16 vCPUs (Intel Xeon).", "r²SCAN relaxations in our DFT code at a strain of each sign, 17 runs (100 atoms): 88 to 432 s each on 16 vCPUs (AMD EPYC, Intel Xeon)."]}